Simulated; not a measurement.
{"formula": "Bi3AuO7", "space_group": "C222_1", "property": "orbital make-up of the electronic states", "method": {"name": "r²SCAN, with Löwdin's projections of the states", "program": "our DFT code", "known_error": "In our tests on 61 crystals, our DFT code and VASP agreed within 0.05 eV on a centre and 1 point on a share nine times in ten, but another choice of orbitals often changes a share by 10 to 60% of itself, and typically moves a centre by 0.1 eV, or by 0.3 for an early metal's d and 0.7 for a metal's p."}, "notes": ["Our DFT code projects the states on free atoms' orbitals, made orthogonal by Löwdin's method, and our own script averages over energy, so counts and shares are approximate.", "A shell's centre is the mean energy of the middle 80% of its filled states, over all its element's atoms, and its marks are the means around their 10% and 90% points. Its count includes its share of the bonds, so a formally empty shell has one too.", "What a shell has below the lowest energy that is counted, as in the 2s bands of N, O and F, is left out, so its count can be short.", "Energies are from the Fermi level, and states are counted down to −12 eV, or −17 for Bi 6s. A shell may have gaps between its marks, so its centre is a mean and needn't be a level. Weight in a distant band can pull a mark far out, and the centre too.", "Densities of states are of both spins, and are converged to about 5%, except beside narrow peaks and in dips. Those at the Fermi level are averaged over about 0.1 eV, so beside a steep edge they take in its tail.", "The rest of the states lies in shells that aren't named, such as most elements' outer s, or in no orbital, as between the atoms. Most metals' empty p shells aren't projected on, so their neighbours' counts and shares take in part of that weight.", "These states are calculated without spin–orbit coupling, which would split Au 5d and Bi 6p."], "caution": "The crystal's structure or ground state is in some doubt; see the notes after the results.", "values": {"filled_shells": {"Bi 6s": {"electrons_per_atom": 1.8, "centre_eV": -8.65, "lower_mark_eV": -10.4, "upper_mark_eV": -0.7}, "Bi 6p": {"electrons_per_atom": 1.3, "centre_eV": -4.09, "lower_mark_eV": -6.3, "upper_mark_eV": -2.4}, "Au 5d": {"electrons_per_atom": 8.3, "centre_eV": -5.81, "lower_mark_eV": -7.6, "upper_mark_eV": -2.2}, "O 2p": {"electrons_per_atom": 4.9, "centre_eV": -3.23, "lower_mark_eV": -6.9, "upper_mark_eV": -1.0}}, "states_at_the_fermi_level_per_eV_per_atom": null, "mean_states_per_eV_per_atom_in_ranges_from_the_fermi_level": {"−1.5 to 0 eV": 0.37, "−0.3 to 0 eV": 0.58, "0 to 0.3 eV": 0.091, "0 to 1.5 eV": 0.17}, "shares_at_the_fermi_level_percent": {"O 2p": 70, "Bi 6s": 18, "Au 5d": 7, "Bi 6p": 1, "the rest": 3}, "states_at_the_fermi_level_per_eV_per_atom_of_its_element": null}, "structure": {"cell": {"a": 7.748, "b": 10.777, "c": 7.649}, "sites": [["Bi", "4a", 0.0244, 0, 0], ["Bi", "8c", 0.2355, 0.2622, 0.7549], ["Au", "4a", 0.498, 0, 0], ["O", "4b", 0, 0.1332, 0.25], ["O", "4b", 0, 0.569, 0.25], ["O", "4b", 0, 0.8616, 0.25], ["O", "8c", 0.1856, 0.3726, 0.035], ["O", "8c", 0.202, 0.3795, 0.4679]], "relaxed_in": "r²SCAN", "starting_structure": "a calculated one from the Alexandria database"}, "ground_state": {"method": "r²SCAN", "program": "our DFT code", "energy_above_hull_meV_per_atom": 115, "magnetic_order": "none"}, "notes_on_the_results": {"notes": ["No value is given for the states at the Fermi level, since the states vary too steeply with energy there for an average to describe them.", "Within 1.5 eV of the Fermi level the density of states, per eV and atom and averaged over about 0.1 eV, is highest (0.63) at −0.10 eV. It stays above half of that from −0.93 to +0.03 eV. Within 1.5 eV of the Fermi level it is lowest (0.085) at +0.15 eV.", "The remaining notes are on the crystal's structure and ground state.", "The ground state's bands, in r²SCAN, touch or overlap only slightly, and that functional can close a real gap."]}, "run_times": {"this_property": ["Our DFT code, r²SCAN single point with density of states (22 atoms, 180 k-points, 1,089-point k-mesh for the density of states): 2.0 min on 16 vCPUs (AMD EPYC)."]}}